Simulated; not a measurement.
{"formula": "CsNO3", "space_group": "P3_1", "property": "relaxed structure and ground state", "method": {"name": "optB86b-vdW", "program": "VASP 6.6.1", "in_general": "The crystal is relaxed with density functional theory in VASP, a plane-wave PAW code, using optB86b-vdW, a nonlocal van der Waals functional, with spin. DFT starts from a learned potential's guess (PET-MAD or PET-OMat) where that lies near the starting structure, and from the starting structure too where the guess goes far. A few collinear magnetic orders are tried wherever a moment survives, and the relaxation keeps the starting symmetry unless such an order lowers it. All this is at 0 K, for perfectly ordered crystals, without zero-point energy, spin–orbit coupling or a Hubbard U. VASP gives the energies, forces and stresses, and our own optimiser moves the atoms and the cell, with the stress corrected for the finite cutoff."}, "structure": {"cell": {"a": 10.819, "c": 7.66}, "sites": [["Cs", "3a", 0.0982, 0.2196, 0], ["Cs", "3a", 0.1108, 0.5549, 0.3479], ["Cs", "3a", 0.4464, 0.2307, 0.37], ["N", "3a", 0.0959, 0.8964, 0.1355], ["N", "3a", 0.1349, 0.5971, 0.8218], ["N", "3a", 0.4664, 0.2251, 0.9016], ["O", "3a", 0.0138, 0.2369, 0.4294], ["O", "3a", 0.0668, 0.8146, 0.2651], ["O", "3a", 0.0747, 0.4655, 0.7926], ["O", "3a", 0.1001, 0.6466, 0.9507], ["O", "3a", 0.1117, 0.1061, 0.3757], ["O", "3a", 0.2335, 0.684, 0.7199], ["O", "3a", 0.4194, 0.3075, 0.9399], ["O", "3a", 0.4221, 0.145, 0.7696], ["O", "3a", 0.5611, 0.2227, -0.0017]], "relaxed_in": "optB86b-vdW", "starting_structure": "a calculated one from the Materials Project", "before_relaxation": {"space_group": "P3_1", "cell": {"a": 10.846, "c": 7.681}, "sites": [["Cs", "3a", 0.099, 0.2217, 0], ["Cs", "3a", 0.1089, 0.5537, 0.3512], ["Cs", "3a", 0.4451, 0.2305, 0.3765], ["N", "3a", 0.0977, 0.8997, 0.1348], ["N", "3a", 0.136, 0.5983, 0.8257], ["N", "3a", 0.4677, 0.2278, 0.9083], ["O", "3a", 0.0091, 0.2324, 0.4275], ["O", "3a", 0.0718, 0.8179, 0.2624], ["O", "3a", 0.0745, 0.4668, 0.8003], ["O", "3a", 0.103, 0.6503, 0.9523], ["O", "3a", 0.1097, 0.1049, 0.3781], ["O", "3a", 0.2337, 0.6821, 0.7225], ["O", "3a", 0.4222, 0.3107, 0.9466], ["O", "3a", 0.4229, 0.1486, 0.7768], ["O", "3a", 0.561, 0.224, 0.0044]]}}, "values": {"volume_Å3_per_atom": 17.26, "density_g_per_cm3": 3.75, "formation_energy_eV_per_atom": -1.155, "band_gap_eV": 3.37, "least_direct_gap_eV": 3.39, "magnetic_order": "none"}, "notes_on_the_results": {"notes": ["Relaxed CsNO₃: space group P3_1, 45 atoms in the primitive cell, 17.26 Å³ per atom, 3.75 g/cm³", "Neighbours: Cs1 and Cs3 have 12 O at 3.09 to 3.57 Å [more O from 4.16 Å]. Cs2 has 11 O at 3.12 to 3.51 Å [1 more O at 3.72 Å]. N1, N2 and N3 have 3 O at 1.25 to 1.28 Å. O1, O2, O4, O5, O6, O7, O8 and O9 have 1 N at 1.26 to 1.28 Å and 4 Cs at 3.09 to 3.57 Å. O3 has 1 N at 1.25 Å and 3 Cs (1 at 3.12, 1 at 3.22 and 1 at 3.51 Å). The shortest Cs–N distance is 3.58 Å.", "Formation energy: −1.155 eV per atom, from bcc Cs (space group Im-3m), N₂ molecules and O₂ molecules.", "Magnetism: no moments survive from a start with parallel spins.", "Band gap (optB86b-vdW): 3.37 eV, indirect, from Γ to L. The least direct gap is 3.39 eV, at L."]}, "run_times": {"this_calculation": ["The learned potential PET-MAD, first guess at the structure, which DFT may not use (45 atoms): 22 s on 4 vCPUs (Intel Xeon).", "VASP, optB86b-vdW single point, 2 runs (45 atoms): 3.5 min (9 k-points, spin-polarised, light settings) and 7.2 min (36 k-points) on 32 vCPUs.", "The learned potential PET-OMat, finite-difference Hessian to precondition DFT's relaxation (45 atoms): 17 s on 4 vCPUs (AMD EPYC).", "VASP, optB86b-vdW relaxation (45 atoms, 9 k-points, 5 steps): 11 min on 32 vCPUs (AMD EPYC).", "VASP, optB86b-vdW single point with band energies (45 atoms, 12 k-points, bands at 29 k-points): 11 min on 32 vCPUs (AMD EPYC).", "Together these used 17 vCPU-hours."]}}